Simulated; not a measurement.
{"material": "amorphous Al₀.₈Si₀.₂O₁.₆ on 4H-SiC", "family": "amorphous insulators on GaN and silicon carbide", "design": {"channel": "4H-SiC", "host": "Al", "guest": "Si", "share": 0.2, "nitrogen": 0}, "what": "one cell of amorphous Al₀.₈Si₀.₂O₁.₆", "formula": "Al36O72Si9", "method": "Quenched from the melt with the learned potential PET-MAD, which also gave the vibrations, and relaxed with its cell in r²SCAN (our DFT code). The gap with vibrations is from one snapshot, so its difference from the gap at rest is noisy. A gap is at Γ. It passes over one filled level for every 20 anions, and up to as many empty ones that are spread over fewer than ten atoms. Our DFT code is version 0.2.0, and VASP is version 6.6.1, in our patched build r10. PET-MAD gives forces in two ways, as the gradient of its energy and by a quicker direct prediction, which needn't agree with it. This cell was quenched with the gradient, and the glasses in the method's own check against measurements with the direct forces. The optical permittivity is from r²SCAN in VASP.", "check_against_measurements": {"summary": "Barriers for holes were compared with 18 photoemission values from three groups, mostly of simple oxides on GaN. A change of insulator within one group's values was 0.63 eV off, against 1.03 eV for predicting no change, but among the metal oxides alone it was hardly better than predicting no change. Barriers for electrons failed the same check (1.6 eV off, no better than no change), and oxynitrides, the interface's own dipole and the other properties are unchecked.", "properties": {"barrier for holes": {"bar": "missed, with an error in a change of 0.63 eV, where 0.5 was allowed and predicting no change gives 1.03", "least_change_taken_as_resolved": "0.65 eV"}}, "failed": {"barrier for electrons": "an error in a change of 1.63 eV, against a bar of 0.50 and 1.60 for predicting no change"}}, "known_limit": "Against 12 measured cases on GaN and SiC, ten of this method's conduction edges were within about 0.8 eV, as often high as low. MgO's was about 3 eV too low, and that of an oxide of Al and Ti 1.5 eV too high. So a change in the barrier for electrons between insulators was no better than predicting none.", "caveats": ["By our own rule, a cell is partly crystallised if its cations' strongest Bragg peak is over half a perfect crystal's. Glassy ones have 0.15 to 0.4 of it, and some lie between.", "The hybrid's gaps of these glasses can miss those of real films by about 2 eV either way. Silica's is 9.9 eV against a measured 8.9 (Afanas'ev and Stesmans, 2000), and MgO's barriers on GaN are 2.3 eV for holes and 0.1 for electrons, against a measured 1.2 and 2.8 (Supardan and colleagues, 2019)."], "quench_ps": 13.8, "partly_crystallised": false, "density_g_cm3": 2.683, "optical_permittivity_zz": 2.466, "gap_ev": {"r2scan": 4.769, "hse06": 5.86, "dielectric_dependent_pbe0": 8.199, "dielectric_dependent_pbe0_with_vibrations": 7.726}, "cations": {"Al": {"anions_around": 4.417, "median_bond_angstrom": 1.802}, "Si": {"anions_around": 4.0, "median_bond_angstrom": 1.614}}, "largest_force_left_ev_angstrom": 0.023, "structure_from_learned_potential": {"lattice_angstrom": [[11.388, 0.0, 0.0], [0.0, 11.388, 0.0], [0.0, 0.0, 11.388]], "sites_fractional": [["O", 0.7431, 0.3702, 0.2576], ["O", 0.0719, 0.0693, 0.8884], ["O", 0.384, 0.3458, 0.5383], ["O", 0.8307, 0.145, 0.9324], ["O", 0.6553, 0.1804, 0.3728], ["O", 0.3395, 0.4515, 0.0197], ["O", 0.3243, 0.0705, 0.8944], ["Al", 0.5442, 0.6546, 0.5366], ["O", 0.343, 0.4668, 0.2758], ["O", 0.838, 0.6772, 0.3761], ["O", 0.4765, 0.9424, 0.0156], ["O", 0.6667, 0.9532, 0.7249], ["O", 0.9395, 0.3859, 0.9306], ["O", 0.5218, 0.5214, 0.6128], ["Al", 0.7964, 0.5754, 0.6779], ["O", 0.6831, 0.6117, 0.2288], ["Al", 0.0562, 0.7221, 0.6546], ["Al", 0.2898, 0.1517, 0.3098], ["O", 0.2173, 0.6757, 0.6236], ["Si", 0.7028, 0.3117, 0.3747], ["O", 0.0858, 0.8787, 0.6921], ["Al", 0.9384, 0.3918, 0.5243], ["Si", 0.5112, 0.3993, 0.5472], ["Al", 0.8478, 0.8381, 0.0041], ["Al", 0.7602, 0.2841, 0.6436], ["O", 0.4823, 0.389, 0.868], ["Al", 0.0125, 0.9422, 0.815], ["O", 0.9352, 0.0517, 0.5675], ["O", 0.6248, 0.5326, 0.0105], ["Al", 0.7313, 0.0229, 0.8639], ["Al", 0.9505, 0.8963, 0.2026], ["Al", 0.2554, 0.4834, 0.1454], ["O", 0.0328, 0.2703, 0.529], ["O", 0.2545, 0.7595, 0.3794], ["Si", 0.0074, 0.1659, 0.6188], ["Si", 0.5521, 0.1081, 0.3067], ["Al", 0.494, 0.4496, 0.0144], ["O", 0.901, 0.941, 0.3321], ["O", 0.7176, 0.9268, 0.9847], ["O", 0.5429, 0.3969, 0.1532], ["Al", 0.9696, 0.6783, 0.8795], ["O", 0.9198, 0.2256, 0.7169], ["Al", 0.1894, 0.8908, 0.3255], ["O", 0.5646, 0.0932, 0.8552], ["O", 0.5674, 0.7275, 0.8501], ["Al", 0.3133, 0.3746, 0.8668], ["O", 0.4465, 0.1086, 0.6226], ["O", 0.8119, 0.6971, 0.9317], ["O", 0.7042, 0.6554, 0.5807], ["Al", 0.6743, 0.6358, 0.9038], ["Al", 0.3304, 0.2219, 0.6082], ["Al", 0.8459, 0.6397, 0.2213], ["Al", 0.3228, 0.7464, 0.5272], ["O", 0.4638, 0.7535, 0.6294], ["O", 0.0063, 0.6194, 0.2586], ["O", 0.6357, 0.8304, 0.1918], ["O", 0.5997, 0.3271, 0.6342], ["Al", 0.6081, 0.4059, 0.777], ["O", 0.2076, 0.2704, 0.9573], ["O", 0.2325, 0.2438, 0.1998], ["Al", 0.9527, 0.9173, 0.4697], ["Al", 0.2063, 0.1501, 0.8477], ["O", 0.0097, 0.5133, 0.4818], ["O", 0.0289, 0.1982, 0.0937], ["O", 0.1097, 0.6662, 0.8021], ["O", 0.5952, 0.0693, 0.1815], ["Al", 0.3398, 0.6395, 0.3079], ["Al", 0.4618, 0.3682, 0.2816], ["O", 0.9226, 0.9728, 0.0749], ["O", 0.983, 0.8299, 0.9145], ["O", 0.6066, 0.7415, 0.4061], ["O", 0.0106, 0.7579, 0.5081], ["O", 0.262, 0.4917, 0.7848], ["Si", 0.1466, 0.2711, 0.0912], ["O", 0.408, 0.6341, 0.4532], ["Al", 0.975, 0.4733, 0.0482], ["O", 0.2313, 0.6304, 0.1793], ["Al", 0.1657, 0.9673, 0.5893], ["O", 0.3426, 0.7067, 0.8184], ["O", 0.8679, 0.9815, 0.7809], ["Si", 0.4609, 0.7747, 0.774], ["O", 0.6934, 0.5358, 0.7877], ["O", 0.7235, 0.306, 0.8017], ["O", 0.0333, 0.6176, 0.0179], ["Si", 0.5902, 0.7191, 0.2607], ["O", 0.9184, 0.6626, 0.7214], ["Al", 0.6039, 0.9428, 0.0966], ["O", 0.1069, 0.9515, 0.4483], ["O", 0.5042, 0.0111, 0.3975], ["Al", 0.7493, 0.7551, 0.4719], ["O", 0.4395, 0.9139, 0.7866], ["Al", 0.3936, 0.0247, 0.4983], ["O", 0.1147, 0.4136, 0.1128], ["O", 0.7986, 0.3164, 0.4789], ["O", 0.2786, 0.0048, 0.2862], ["O", 0.7133, 0.1341, 0.6287], ["O", 0.809, 0.8796, 0.5358], ["O", 0.8445, 0.4319, 0.6439], ["Al", 0.9852, 0.6405, 0.4106], ["Al", 0.8623, 0.2792, 0.8585], ["Al", 0.7951, 0.9947, 0.6399], ["Al", 0.0911, 0.6893, 0.1511], ["O", 0.2844, 0.257, 0.7538], ["Al", 0.5795, 0.0785, 0.6959], ["O", 0.8454, 0.5127, 0.1232], ["O", 0.5698, 0.39, 0.4088], ["Si", 0.2407, 0.6268, 0.7627], ["O", 0.135, 0.1059, 0.6653], ["O", 0.876, 0.7713, 0.1437], ["O", 0.2875, 0.1425, 0.4738], ["Si", 0.4481, 0.0066, 0.8962], ["Al", 0.9617, 0.0988, 0.0036], ["O", 0.0976, 0.8387, 0.2059], ["O", 0.4409, 0.2111, 0.2956], ["Al", 0.6915, 0.4741, 0.1515], ["O", 0.3079, 0.9091, 0.5575], ["O", 0.462, 0.6786, 0.2257]]}, "structure_after_r2scan": {"lattice_angstrom": [[11.275, -0.023, -0.021], [-0.023, 11.563, -0.073], [-0.021, -0.073, 11.282]], "sites_fractional": [["O", 0.7467, 0.3756, 0.2569], ["O", 0.0688, 0.0694, 0.8904], ["O", 0.3836, 0.3443, 0.5359], ["O", 0.8259, 0.143, 0.9347], ["O", 0.6601, 0.1843, 0.3668], ["O", 0.3366, 0.4498, 0.0183], ["O", 0.3209, 0.0715, 0.8905], ["Al", 0.5446, 0.6524, 0.5366], ["O", 0.3436, 0.4645, 0.2758], ["O", 0.8388, 0.6801, 0.376], ["O", 0.4705, 0.9435, 0.0177], ["O", 0.6621, 0.9577, 0.721], ["O", 0.9399, 0.3814, 0.9338], ["O", 0.5216, 0.5207, 0.61], ["Al", 0.7982, 0.5734, 0.6776], ["O", 0.683, 0.6135, 0.2277], ["Al", 0.0584, 0.7246, 0.6566], ["Al", 0.29, 0.1496, 0.3068], ["O", 0.2196, 0.6778, 0.624], ["Si", 0.7066, 0.314, 0.3723], ["O", 0.087, 0.8798, 0.6944], ["Al", 0.9425, 0.3916, 0.5266], ["Si", 0.5114, 0.3992, 0.545], ["Al", 0.8459, 0.837, 0.0031], ["Al", 0.7619, 0.2849, 0.6439], ["O", 0.4799, 0.3886, 0.865], ["Al", 0.011, 0.9418, 0.8175], ["O", 0.9357, 0.0524, 0.5676], ["O", 0.6217, 0.5331, 0.0095], ["Al", 0.7284, 0.0207, 0.8649], ["Al", 0.9518, 0.8956, 0.2022], ["Al", 0.2542, 0.4822, 0.1465], ["O", 0.0359, 0.2704, 0.533], ["O", 0.2577, 0.7619, 0.379], ["Si", 0.0081, 0.1658, 0.62], ["Si", 0.5549, 0.1099, 0.3045], ["Al", 0.4922, 0.4475, 0.0128], ["O", 0.9019, 0.9422, 0.3319], ["O", 0.715, 0.9238, 0.9836], ["O", 0.5436, 0.3951, 0.1509], ["Al", 0.9709, 0.6789, 0.8807], ["O", 0.9199, 0.2249, 0.7194], ["Al", 0.1924, 0.8904, 0.3258], ["O", 0.5622, 0.0907, 0.8582], ["O", 0.5735, 0.7319, 0.8501], ["Al", 0.3085, 0.3755, 0.8643], ["O", 0.4443, 0.1119, 0.6238], ["O", 0.8124, 0.6956, 0.9323], ["O", 0.7061, 0.6537, 0.5805], ["Al", 0.6737, 0.6348, 0.9041], ["Al", 0.3286, 0.2235, 0.6062], ["Al", 0.8466, 0.6421, 0.2198], ["Al", 0.3257, 0.7488, 0.5275], ["O", 0.4658, 0.753, 0.6298], ["O", 0.0075, 0.6207, 0.2588], ["O", 0.6329, 0.8296, 0.1912], ["O", 0.601, 0.3292, 0.6324], ["Al", 0.6087, 0.406, 0.777], ["O", 0.2023, 0.2704, 0.9561], ["O", 0.2314, 0.2412, 0.1989], ["Al", 0.9534, 0.9169, 0.4701], ["Al", 0.2027, 0.1512, 0.8448], ["O", 0.0082, 0.5139, 0.4818], ["O", 0.0237, 0.1989, 0.0972], ["O", 0.1133, 0.671, 0.8049], ["O", 0.5983, 0.0675, 0.1793], ["Al", 0.3396, 0.6391, 0.308], ["Al", 0.4611, 0.3654, 0.2792], ["O", 0.9224, 0.9714, 0.0749], ["O", 0.982, 0.8291, 0.9139], ["O", 0.606, 0.7417, 0.4068], ["O", 0.0122, 0.7582, 0.5092], ["O", 0.2564, 0.4914, 0.7826], ["Si", 0.1427, 0.2712, 0.0915], ["O", 0.4071, 0.6336, 0.4532], ["Al", 0.9753, 0.4739, 0.0482], ["O", 0.2321, 0.6275, 0.1802], ["Al", 0.1677, 0.9666, 0.5926], ["O", 0.3489, 0.6995, 0.8212], ["O", 0.8657, 0.9804, 0.7815], ["Si", 0.4629, 0.7742, 0.7758], ["O", 0.6925, 0.5354, 0.7866], ["O", 0.723, 0.3072, 0.8038], ["O", 0.035, 0.6158, 0.0176], ["Si", 0.5895, 0.7192, 0.2599], ["O", 0.9206, 0.661, 0.7213], ["Al", 0.6012, 0.9402, 0.0965], ["O", 0.1088, 0.9501, 0.4499], ["O", 0.5085, 0.0166, 0.3984], ["Al", 0.7497, 0.7551, 0.4744], ["O", 0.4343, 0.9099, 0.789], ["Al", 0.3937, 0.0272, 0.4967], ["O", 0.1128, 0.4121, 0.116], ["O", 0.8025, 0.3159, 0.4785], ["O", 0.281, 0.0037, 0.2857], ["O", 0.7138, 0.1369, 0.6296], ["O", 0.8094, 0.88, 0.537], ["O", 0.8465, 0.4314, 0.6461], ["Al", 0.986, 0.6402, 0.4122], ["Al", 0.8607, 0.2754, 0.8626], ["Al", 0.7935, 0.9973, 0.6389], ["Al", 0.0931, 0.6891, 0.1515], ["O", 0.2815, 0.2591, 0.7525], ["Al", 0.5786, 0.0839, 0.6968], ["O", 0.8451, 0.5161, 0.1212], ["O", 0.571, 0.3887, 0.4065], ["Si", 0.2423, 0.6259, 0.7627], ["O", 0.1362, 0.1052, 0.6676], ["O", 0.8767, 0.7719, 0.1433], ["O", 0.2871, 0.1428, 0.4712], ["Si", 0.4437, 0.0056, 0.8966], ["Al", 0.9581, 0.0978, 0.0069], ["O", 0.0995, 0.8371, 0.2056], ["O", 0.4423, 0.21, 0.2922], ["Al", 0.6915, 0.4761, 0.1509], ["O", 0.311, 0.9111, 0.5572], ["O", 0.461, 0.6767, 0.2236]]}, "run_times": ["r²SCAN and HSE06 on the channel's crystal in our DFT code (8 atoms): 8 s on 16 vCPUs (Intel Xeon).", "melt and quench of the insulator on the channel with PET-MAD, 10 runs (297 atoms): 975 to 6,351 s each on 16 vCPUs (AMD EPYC, Intel Xeon).", "r²SCAN relaxation of the stack in our DFT code, 10 runs (393 atoms): 176 to 672 s each on 16 vCPUs (AMD EPYC, Intel Xeon).", "melt, quench and vibrations of the glass with PET-MAD, on its energy's gradient, 6 runs (117 atoms): 5,749 to 5,872 s each on 4 vCPUs (AMD EPYC).", "r²SCAN relaxation of the glass in our DFT code, 6 runs (117 atoms): 71 to 146 s each on 16 vCPUs (AMD EPYC).", "levels of the glass in our DFT code, once with HSE06 and twice with dielectric-dependent PBE0, 6 runs (117 atoms): 137 to 496 s each on 16 vCPUs (AMD EPYC, Intel Xeon)."]}